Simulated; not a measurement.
{"material": "amorphous Ti₆₇Si₃₃ oxide", "family": "optical oxide films and glasses", "design": {"base": "Ti", "second": "Si", "second_percent": 33, "third": null, "third_percent": 0, "fourth": null, "fourth_percent": 0}, "nominal_atomic_percent": {"O": 66.67, "Si": 11.0, "Ti": 22.33}, "method": "One cell of this glass, which learned potentials quenched from the melt and DFT then relaxed. One cell's values scatter about the glass's. Springs kept the hot anions from pairing. So fast a quench leaves more disorder than a real glass has, and the composition may really crystallise or unmix. VASP then calculated the cells in r²SCAN+rVV10 at one k-point, without spin. A cell counts as relaxed if no force is over 0.15 eV/Å. A learned potential proposes how the ions follow a strain or a field, and directions in which it slides are pinned. That can leave one cell's modulus a fifth too high. The moduli are Voigt's averages, an upper bound. Neighbours are counted within 1.32 times the cation's usual distance to its three nearest anions, and their means are over the cations. The mean bond length averages each kind of bond's median. The formation energy is from the elements' crystals and molecules, whose runs had their own cutoff and k-meshes, with no correction. The electrons' responses are plain r²SCAN's. The spectrum is of independent electrons on a finer mesh, with the empty bands raised by HSE06's shift. Tauc's line is fitted where α is 30,000 to 200,000 per cm, and no gap is given where it ends well below the cells' lowest transitions. The index is at 633 nm, from ε∞ in a finite field, with that spectrum's dispersion.", "check_against_measurements": {"summary": "Against measurements on dense films and bulk glasses of oxides and oxynitrides, this method's mean error, and its root-mean-square error in a change, were: density 1% low and 5% (45 cases); Young's modulus 18% low and 21% (29 cases); index 1% high and 3% (34 cases); dielectric constant κ 3% low and 37% (76 cases); Tauc gap 13% low and 23% (31 cases, and 1 with no value). Over amorphous materials of all sorts, they were 1% high and 2% for 50 bond lengths, and 1% high and 13% for 53 coordination numbers. No formation energy or thermal conductivity was compared.", "properties": {"density": {"bar": "met", "least_change_taken_as_resolved": "12%"}, "Young's modulus": {"bar": "missed, with an error in a change of 21% (23% among films), against a bar of 11% and 64% for predicting no change", "least_change_taken_as_resolved": "26%"}, "refractive index": {"bar": "missed, with an error in a change of 4.1% among films, against a bar of 3.5% and 19% for predicting no change", "least_change_taken_as_resolved": "7%"}, "dielectric constant κ": {"bar": "missed, with an error in a change of 37% (45% among films), against a bar of 15% and 90% for predicting no change", "least_change_taken_as_resolved": "57%"}, "Tauc gap": {"bar": "missed, with an error in a change of 23%, against a bar of 9% and 39% for predicting no change", "least_change_taken_as_resolved": "26%"}, "mean bond length": {"bar": "missed, with an error in a change of 2.7% among films, against a bar of 2% and 22% for predicting no change", "least_change_taken_as_resolved": "4%"}, "mean coordination number": {"bar": "missed, with an error in a change of 13% (15% among films), against a bar of 10% and 69% for predicting no change", "least_change_taken_as_resolved": "17%"}}}, "atoms_in_the_cell": {"O": 66, "Si": 11, "Ti": 22}, "density_g_per_cm3": 3.285, "youngs_modulus_gpa": 84.951, "mean_coordination": 4.758, "mean_bond_length_angstrom": 1.823, "formation_energy_ev_per_atom": -3.144, "bulk_modulus_gpa": 62.14, "shear_modulus_gpa": 33.389, "failures": [], "structure_from_the_learned_potential": {"cubic_cell_side_angstrom": 10.655, "positions_angstrom": {"O": [[4.933, 7.755, 7.646], [9.097, 9.676, 4.512], [4.508, 0.664, 0.069], [2.844, 7.202, 3.174], [7.989, 3.948, 9.358], [6.485, 5.76, 5.665], [2.346, 2.522, 10.623], [2.619, 5.111, 1.804], [8.739, 0.962, 8.717], [0.628, 3.337, 2.076], [0.188, 1.348, 0.209], [4.765, 0.086, 7.0], [10.54, 1.017, 5.278], [4.277, 2.765, 6.306], [10.476, 0.408, 2.635], [2.195, 10.049, 9.975], [4.691, 4.433, 3.836], [7.542, 7.574, 7.811], [1.954, 2.032, 4.003], [2.398, 7.985, 0.598], [6.439, 1.92, 8.417], [1.197, 9.683, 4.245], [7.47, 7.987, 0.969], [8.933, 2.749, 1.304], [1.981, 4.632, 4.386], [9.075, 7.401, 5.959], [4.156, 5.579, 6.582], [6.129, 4.365, 7.59], [4.757, 1.001, 3.903], [5.6, 7.051, 3.261], [6.454, 8.762, 5.635], [4.898, 3.926, 10.142], [7.505, 0.407, 6.507], [9.726, 5.595, 8.041], [6.428, 2.878, 4.91], [4.855, 5.996, 1.034], [0.374, 6.552, 0.223], [3.287, 1.658, 8.509], [10.218, 9.801, 9.803], [8.165, 0.29, 1.316], [9.522, 9.473, 7.366], [1.611, 5.545, 6.921], [5.189, 8.589, 10.463], [8.901, 7.315, 9.776], [10.582, 3.88, 10.212], [4.06, 9.259, 4.572], [3.832, 2.771, 2.076], [6.472, 2.303, 1.996], [3.723, 9.852, 2.133], [3.484, 6.037, 9.263], [8.275, 3.03, 6.824], [2.903, 8.147, 6.399], [10.389, 8.752, 1.261], [8.503, 7.287, 3.218], [6.118, 6.273, 9.437], [10.187, 4.952, 5.181], [1.056, 3.089, 6.299], [8.69, 5.456, 0.918], [8.356, 1.649, 3.684], [2.465, 0.823, 6.192], [0.069, 6.457, 2.679], [0.831, 7.259, 5.02], [0.611, 0.861, 8.121], [6.885, 9.813, 8.898], [0.781, 7.76, 8.502], [6.241, 9.75, 3.01]], "Si": [[10.462, 2.849, 0.782], [1.351, 1.736, 5.475], [7.257, 0.539, 8.182], [9.969, 10.624, 8.424], [4.793, 5.546, 10.124], [3.767, 1.393, 6.985], [7.252, 3.32, 8.095], [1.046, 4.601, 5.723], [10.455, 10.495, 4.134], [4.71, 10.138, 3.361], [7.996, 1.721, 2.093]], "Ti": [[2.161, 3.49, 2.943], [8.218, 9.052, 5.993], [5.269, 2.598, 3.285], [9.302, 5.098, 9.828], [6.203, 6.37, 7.321], [9.897, 10.502, 1.004], [5.223, 4.309, 5.774], [6.837, 8.095, 9.724], [9.94, 6.583, 4.466], [1.623, 6.589, 1.663], [4.087, 2.433, 0.186], [4.757, 9.054, 6.353], [2.252, 8.294, 4.634], [2.968, 6.545, 7.551], [9.307, 7.037, 1.33], [4.26, 5.956, 2.732], [9.595, 7.328, 7.98], [7.887, 1.946, 5.43], [6.925, 8.091, 2.719], [3.821, 9.616, 0.338], [0.861, 8.348, 10.203], [1.809, 1.124, 9.482]]}}, "structure_relaxed_by_dft": {"cubic_cell_side_angstrom": 10.692, "positions_angstrom": {"O": [[4.968, 7.586, 7.547], [9.185, 9.705, 4.54], [4.437, 0.671, 0.087], [2.863, 7.214, 3.21], [7.96, 3.939, 9.405], [6.417, 5.808, 5.688], [2.359, 2.61, 10.579], [2.637, 5.158, 1.812], [8.785, 0.989, 8.729], [0.675, 3.364, 2.059], [0.215, 1.37, 0.211], [4.791, 10.677, 7.043], [10.658, 1.008, 5.289], [4.394, 2.678, 6.344], [10.539, 0.421, 2.647], [2.17, 10.071, 10.039], [4.665, 4.442, 3.821], [7.597, 7.691, 7.882], [2.03, 2.077, 4.022], [2.402, 8.016, 0.626], [6.44, 1.91, 8.459], [1.243, 9.699, 4.219], [7.482, 8.052, 0.986], [8.995, 2.755, 1.353], [1.934, 4.683, 4.393], [9.096, 7.434, 6.006], [3.946, 5.422, 6.437], [6.121, 4.404, 7.613], [4.744, 1.012, 3.887], [5.605, 7.094, 3.272], [6.508, 8.784, 5.656], [4.962, 3.946, 10.175], [7.517, 0.405, 6.537], [9.664, 5.625, 8.093], [6.44, 2.92, 4.849], [4.869, 6.033, 1.013], [0.374, 6.603, 0.259], [3.332, 1.591, 8.537], [10.241, 9.853, 9.842], [8.217, 0.294, 1.35], [9.578, 9.534, 7.391], [1.495, 5.606, 6.965], [5.179, 8.629, 10.443], [8.955, 7.365, 9.85], [10.575, 3.908, 10.251], [4.091, 9.28, 4.595], [3.844, 2.809, 2.033], [6.513, 2.295, 2.024], [3.767, 9.841, 2.142], [3.555, 6.021, 9.23], [8.231, 3.039, 6.847], [2.93, 8.122, 6.414], [10.414, 8.798, 1.264], [8.519, 7.319, 3.234], [6.192, 6.319, 9.484], [10.184, 4.978, 5.201], [1.091, 3.113, 6.308], [8.705, 5.493, 0.926], [8.41, 1.643, 3.727], [2.509, 0.82, 6.2], [0.049, 6.505, 2.699], [0.812, 7.288, 5.03], [0.643, 0.875, 8.168], [6.943, 9.878, 8.983], [0.744, 7.805, 8.569], [6.277, 9.793, 3.063]], "Si": [[10.512, 2.868, 0.79], [1.411, 1.758, 5.488], [7.297, 0.547, 8.215], [10.022, 10.684, 8.458], [4.848, 5.57, 10.137], [3.825, 1.326, 7.014], [7.22, 3.325, 8.13], [1.013, 4.634, 5.748], [10.544, 10.533, 4.148], [4.732, 10.17, 3.381], [8.043, 1.728, 2.135]], "Ti": [[2.189, 3.541, 2.965], [8.282, 9.1, 6.015], [5.261, 2.611, 3.265], [9.272, 5.093, 9.865], [6.373, 6.404, 7.376], [9.953, 10.564, 1.017], [5.205, 4.312, 5.801], [6.861, 8.168, 9.812], [9.946, 6.619, 4.485], [1.62, 6.625, 1.691], [4.085, 2.471, 0.163], [4.799, 9.006, 6.337], [2.259, 8.291, 4.659], [2.987, 6.488, 7.513], [9.335, 7.075, 1.339], [4.282, 5.979, 2.721], [9.623, 7.375, 8.06], [7.846, 1.964, 5.441], [6.943, 8.128, 2.746], [3.802, 9.644, 0.342], [0.85, 8.394, 10.268], [1.844, 1.129, 9.524]]}}, "run_times": ["melt and quench on the learned potential PET-MAD-S 1.6 (with VASP's single points, to correct its pressure), 6 runs (99 to 102 atoms): 4,310 to 8,334 s each on 4 vCPUs (AMD EPYC, Intel Xeon).", "r²SCAN+rVV10 relaxation in VASP, 6 runs (99 to 102 atoms): 550 to 2,459 s each on 16 vCPUs (AMD EPYC, Intel Xeon).", "r²SCAN response to a field in VASP, 4 runs (99 to 102 atoms): 1,164 to 1,496 s each on 16 vCPUs (AMD EPYC, Intel Xeon).", "r²SCAN+rVV10 force constants in VASP, 4 runs (99 to 102 atoms): 617 to 1,481 s each on 16 vCPUs (AMD EPYC, Intel Xeon).", "r²SCAN+rVV10 elastic constants in VASP, 6 runs (99 to 102 atoms): 1,098 to 2,110 s each on 16 vCPUs (AMD EPYC, Intel Xeon).", "HSE06 levels in VASP, 4 runs (99 to 102 atoms): 168 to 267 s each on 16 vCPUs (AMD EPYC, Intel Xeon).", "r²SCAN optical spectrum in VASP, 4 runs (99 to 102 atoms): 563 to 985 s each on 16 vCPUs (AMD EPYC, Intel Xeon)."]}